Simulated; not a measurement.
{"formula": "Cs2SBr4", "space_group": "I4/mmm", "property": "relaxed structure and formation energy", "method": {"name": "r²SCAN+rVV10", "program": "dft"}, "notes": ["A learned potential took the relaxation's first steps, and DFT finished it. No distortion of lower symmetry was looked for, except any that an order of spins or orbitals brings, so the crystal may be unstable against one.", "The hull is built from a list of measured and predicted phases of these elements, in the same method. Most of those were relaxed by a learned potential and then loosely by DFT, which in a few left the potential's cell as it was.", "The formation energy is relative to bcc Cs, orthorhombic S₈ and solid Br₂.", "Our list of phases has no other structure of this formula, so none was compared.", "The gap of a halide in r²SCAN+rVV10 is typically 25 to 35% too narrow, by our tests."], "values": {"formation_energy_eV_per_atom": -1.141, "energy_above_hull_meV_per_atom": 83, "cohesive_energy_eV_per_atom": 2.65, "band_gap_eV": 2.08, "gap_is_direct": false, "least_direct_gap_eV": 2.13, "density_g_per_cm3": 3.61, "volume_Å3_per_atom": 40.62, "magnetic_order": "none", "dimensions_of_bonding": 3, "is_polar": false, "nearest_neighbours_Å": {"S–Br": 2.53, "Cs–Br": 3.64}, "neighbours": {"Cs": "8 Br at 3.64 Å [distorted CsBr₈ cube]", "S": "4 Br at 2.53 Å", "Br": "1 S at 2.53 Å and 4 Cs at 3.64 Å"}, "lowest_mixture_of_other_formulas": [{"formula": "Cs2SBr6", "space_group": "Fm-3m", "share_of_atoms": 0.643, "formation_energy_eV_per_atom": -0.989, "structure_is_by_analogy": true}, {"formula": "CsBr", "space_group": "Pm-3m", "share_of_atoms": 0.286, "formation_energy_eV_per_atom": -2.06, "structure_is_from": "the Materials Project"}, {"formula": "S", "share_of_atoms": 0.071}], "energy_above_that_mixture_meV_per_atom": 83}, "structure": {"cell": {"a": 7.621, "c": 9.79}, "sites": [["Cs", "4d", 0, 0.5, 0.25], ["S", "2a", 0, 0, 0], ["Br", "8h", 0.2346, 0.2346, 0]], "relaxed_in": "r²SCAN+rVV10", "before_relaxation": {"source": "a calculated one from the Alexandria database", "space_group": "I4/mmm", "cell": {"a": 7.963, "c": 9.968}, "sites": [["Cs", "4d", 0, 0.5, 0.25], ["S", "2a", 0, 0, 0], ["Br", "8h", 0.2254, 0.2254, 0]]}}, "notes_on_the_results": {"notes": ["The relaxed crystal is itself among the listed phases, one from Alexandria.", "No moments survive from a start with parallel spins.", "The band gap is indirect, from the zone-boundary point k = (0.5, 0.5, 0.5) to a point near k = (0.5, 0, 0). The least direct gap lies at a point near k = (0.49, 0, 0). Here k is in the reciprocal axes of the conventional cell."], "on_the_method": {"known_error": "On compounds with a large volume per atom in our tests, it missed measured formation enthalpies by 0.06 eV per atom and volumes by 1.7% on average. Its competing phases and elements may have used any of our builds. Put on one zero, their energies agreed within 0.13 meV per atom in nine of ten, but about one magnetic run in fifty ended in another state."}}, "run_times": {"relaxation_and_ground_state": ["The learned potential PET-MAD, first guess at the structure, which DFT may not use (7 atoms): 15 s on 4 vCPUs (AMD EPYC).", "r²SCAN+rVV10 single point (7 atoms, 3×3×3 k-mesh, spin-polarised): 5 s on 4 vCPUs (Intel Xeon 6975P-C).", "r²SCAN+rVV10 relaxation, 2 runs (7 atoms): 10 s (3×3×3 k-mesh, 6 steps) and 25 s (5×5×5 k-mesh, 5 steps) on 4 vCPUs (Intel Xeon).", "r²SCAN+rVV10 single point with band energies (7 atoms, 45 k-points, bands at 39 k-points): 3 s on one H100 GPU.", "r²SCAN+rVV10 single point with band energies (7 atoms, 45 k-points, bands at 20 k-points): 4 s on 4 vCPUs (AMD EPYC 9R45).", "Together these used 3.9 vCPU-minutes and 3 s of an H100."]}}